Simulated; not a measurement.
{"formula": "C20H20F4N8O10", "space_group": "P-1", "property": "effective masses", "method": {"name": "r²SCAN+rVV10 without spin–orbit coupling or phonons, as the bare bands' conductivity masses, averaged over each edge's carriers at 300 K", "program": "The DFT code and BoltzTraP2 26.3.1"}, "notes": ["A carrier's mass is the harmonic mean over directions.", "The distance to the next band is the least at one k-point, among the states within 0.1 eV of the edge.", "A density-of-states mass gives the effective density of states at 300 K, and can lie under the conductivity mass where a band isn't parabolic.", "Coordinates of k are in the reciprocal axes of the conventional cell.", "The remaining notes are on the crystal's structure and ground state.", "In a crystal of molecules, the gap in r²SCAN+rVV10 was typically 35 to 45% narrower than by G₀W₀ in our tests."], "values": {"electron_mass_mₑ": 5.1, "electron_masses_by_direction_mₑ": {"at 4° from c": 2.3, "at 10° from the normal to the ac plane": 10, "at 12° from a": 21}, "electron_density_of_states_mass_mₑ": 6.0, "effective_density_of_conduction_states_at_300_K_per_cm3": 3.7e+20, "conduction_bottom_at": "zone-boundary point k = (0.5, 0, −0.5)", "distance_to_the_next_conduction_band_eV": 0.03, "hole_mass_mₑ": 14, "hole_masses_by_direction_mₑ": {"at 19° from the normal to the bc plane": 9.2, "at 19° from [01−1]": 12, "at 10° from [1−1−1]": 33}, "hole_density_of_states_mass_mₑ": 8.6, "effective_density_of_valence_states_at_300_K_per_cm3": 6.3e+20, "valence_top_at": "zone-boundary point k = (0.5, 0, −0.5)", "distance_to_the_next_valence_band_eV": 0.02}, "structure": {"cell": {"a": 6.844, "b": 8.408, "c": 10.114, "alpha": 97.88, "beta": 97.92, "gamma": 99.06}, "sites": [["C", "2i", 0.0228, 0.1481, 0.0877], ["C", "2i", 0.1276, 0.7347, 0.4935], ["C", "2i", 0.1398, 0.9951, 0.9121], ["C", "2i", 0.2039, 0.645, 0.2663], ["C", "2i", 0.2895, 0.3222, 0.7094], ["C", "2i", 0.2911, 0.9299, 0.373], ["C", "2i", 0.291, 0.8125, 0.268], ["C", "2i", 0.3276, 0.5451, 0.8916], ["C", "2i", 0.4178, 0.6496, 0.8192], ["C", "2i", 0.4525, 0.5963, 0.6852], ["H", "2i", 0.0265, 0.7366, 0.8852], ["H", "2i", 0.0669, 0.4997, 0.3899], ["H", "2i", 0.1569, 0.1448, 0.1598], ["H", "2i", 0.1742, 0.999, 0.8106], ["H", "2i", 0.1977, 0.3029, 0.8923], ["H", "2i", 0.2091, 0.9825, 0.5595], ["H", "2i", 0.2752, 0.9885, 0.9806], ["H", "2i", 0.2976, 0.5807, 0.9931], ["H", "2i", 0.3524, 0.0577, 0.375], ["H", "2i", 0.4022, 0.3871, 0.5422], ["O", "2i", 0.0553, 0.701, 0.5934], ["O", "2i", 0.0744, 0.1455, 0.9546], ["O", "2i", 0.1936, 0.5329, 0.1725], ["O", "2i", 0.2293, 0.1781, 0.6592], ["O", "2i", 0.4638, 0.315, 0.3861], ["N", "2i", 0.1305, 0.6183, 0.3844], ["N", "2i", 0.2111, 0.8902, 0.4829], ["N", "2i", 0.2686, 0.3841, 0.8376], ["N", "2i", 0.3804, 0.4328, 0.6386], ["F", "2i", 0.373, 0.8458, 0.16], ["F", "2i", 0.4774, 0.8083, 0.869]], "relaxed_in": "r²SCAN+rVV10", "starting_structure": "a measured one from the Crystallography Open Database"}, "ground_state": {"method": "r²SCAN+rVV10", "program": "dft", "energy_above_hull_meV_per_atom": 218, "magnetic_order": "none"}, "notes_on_the_results": {"notes": ["The remaining notes are on the crystal's structure and ground state.", "Its volume ends 5% smaller than in the measured structure from which it began. The calculation leaves out thermal and zero-point expansion."], "on_the_method": {"known_error": "We have no test on crystals of molecules or on bands as narrow as its electrons' and holes', whose masses depend strongly on the functional, and whose real carriers often hop as small polarons."}}, "run_times": {"this_property": ["r²SCAN+rVV10 single point with band energies, 5 runs (62 atoms, 20 k-points): from 15 s (bands at 53 k-points) to 1.8 min (bands at 320 k-points) on 16 vCPUs, summing to 4.4 min.", "BoltzTraP2, band interpolation and Boltzmann transport (62 atoms, 9 bands, 360 irreducible k-points): 13 s on 4 vCPUs (AMD EPYC).", "Together these used 72 vCPU-minutes."]}}